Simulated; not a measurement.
{"formula": "C11H12ClNO4", "space_group": "P-1", "property": "band gap under pressure", "method": {"name": "r²SCAN+rVV10, from cells of slightly less and more volume with the shape and atoms relaxed, at 0 K", "program": "dft", "known_error": "In our tests of r²SCAN on nine mostly stiff crystals without moments, the gap's dE/d ln V was on average 1.0 eV from the measured one and its dE/dP 7 meV per GPa, though a soft crystal's error per GPa can be many times that."}, "notes": ["Its molecules, chains or layers are only weakly bound to one another, so the modulus, and any slope per GPa, is rough.", "The remaining notes are on the crystal's structure and ground state.", "In a crystal of molecules, the gap in r²SCAN+rVV10 was typically 35 to 45% narrower than by G₀W₀ in our tests."], "caution": "Some of these results are doubtful; see the notes after them.", "structure": {"cell": {"a": 6.962, "b": 9.346, "c": 9.554, "alpha": 95.98, "beta": 110.75, "gamma": 107.89}, "sites": [["C", "2i", 0.0174, 0.2004, 0.2618], ["C", "2i", 0.092, 0.3172, 0.1906], ["C", "2i", 0.1058, 0.9637, 0.8233], ["C", "2i", 0.1753, 0.3872, 0.4988], ["C", "2i", 0.2042, 0.4682, 0.2728], ["C", "2i", 0.2136, 0.419, 0.6568], ["C", "2i", 0.251, 0.5079, 0.4313], ["C", "2i", 0.3239, 0.5724, 0.7429], ["C", "2i", 0.3452, 0.6054, 0.9023], ["C", "2i", 0.3661, 0.6614, 0.5225], ["C", "2i", 0.3999, 0.6923, 0.6742], ["H", "2i", 0.0107, 0.8463, 0.5406], ["H", "2i", 0.0108, 0.9874, 0.1591], ["H", "2i", 0.053, 0.2851, 0.0687], ["H", "2i", 0.1659, 0.3483, 0.8216], ["H", "2i", 0.1855, 0.0324, 0.7602], ["H", "2i", 0.2274, 0.9718, 0.9368], ["H", "2i", 0.2294, 0.9343, 0.4128], ["H", "2i", 0.2562, 0.5587, 0.2168], ["H", "2i", 0.3573, 0.0257, 0.5846], ["H", "2i", 0.4226, 0.7524, 0.4686], ["H", "2i", 0.4219, 0.775, 0.07], ["H", "2i", 0.4845, 0.8103, 0.7439], ["O", "2i", 0.1377, 0.3012, 0.7139], ["O", "2i", 0.2103, 0.9826, 0.4997], ["O", "2i", 0.2678, 0.5036, 0.9615], ["O", "2i", 0.4476, 0.7527, 0.9745], ["N", "2i", 0.0596, 0.2393, 0.4107], ["Cl", "2i", 0.3305, 0.87, 0.22]], "relaxed_in": "r²SCAN+rVV10", "starting_structure": "a measured one from the Crystallography Open Database"}, "values": {"gap_slope_with_pressure_meV_per_GPa": -6.1, "gap_slope_with_log_volume_eV": 0.09, "least_direct_gap_slope_with_log_volume_eV": 0.2, "hydrostatic_bulk_modulus_GPa": 15.6}, "ground_state": {"method": "r²SCAN+rVV10", "program": "dft", "energy_above_hull_meV_per_atom": 160, "band_gap_eV": 2.49, "magnetic_order": "none"}, "notes_on_the_results": {"notes": ["With 2% less and more volume (steps of 0.02 in ln V), and the shape and atoms relaxed, the pressure changes by +0.34 and −0.29 GPa, which is a bulk modulus of 15.6 GPa. Each 1% of volume changes a by 0.65%, b by 0.33% and c by 0.19%, and the angles too.", "The r²SCAN+rVV10 gap changes by −2 meV when squeezed and by +1 meV when stretched, so dE/d ln V is 0.09 eV and dE/dP is −6.1 meV per GPa.", "The least direct gap changes by −4 meV when squeezed and by +4 meV when stretched, so its dE/d ln V is 0.20 eV and its dE/dP is −12.6 meV per GPa.", "A slope of under 1 eV in the volume is within the method's error, so even its sign is unsure."]}, "run_times": {"this_property": ["r²SCAN+rVV10 relaxation in a fixed cell, 11 runs (58 atoms, 90 k-points): from 32 s (1 step) to 2.9 min (10 steps) on 16 vCPUs (Intel Xeon), summing to 19 min.", "r²SCAN+rVV10 single point with band energies, 3 runs (58 atoms, 18 k-points): from 31 s (bands at 67 k-points) to 49 s (bands at 81 k-points) on 16 vCPUs (Intel Xeon), summing to 2.0 min.", "Together these used 5.5 vCPU-hours."]}}